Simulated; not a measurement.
{"property": "core-level binding energies and their shifts (XPS)", "surface": "hydroxylated α-Al₂O₃(0001), with 15.3 bridging OH per nm²", "species": "PF5 (phosphorus pentafluoride), after a reaction on the surface. It is split into F4HOP (with OH from the slab, with no bond to the surface) and F (bonded to the surface's Al). Within the adsorbate 1 P–F bond opened. Within the slab 2 Al–O bonds opened.", "structure_from": "r²SCAN+rVV10 in our DFT code relaxed it, after a search with a learned potential. That search was for the whole adsorbate and met this product on the way, so other products may lie lower, and the barrier to it wasn't calculated. In that functional it lies at -1.75 eV from the clean slab and the free adsorbate.", "series": ["Core levels of the products of the adsorption of fluorinating gases on hydroxylated α-Al₂O₃(0001), with 15.3 bridging OH per nm², changing the gas", "Core levels of the products of the adsorption of compounds of P on hydroxylated α-Al₂O₃(0001), with 15.3 bridging OH per nm², changing the ligands", "Core levels of the products of the adsorption of the compounds MF5 on hydroxylated α-Al₂O₃(0001), with 15.3 bridging OH per nm², changing the central atom M", "Core levels of the products of the adsorption of PF5 on the metals, nitrides and oxides that meet in selective deposition, changing the surface"], "slab": "The slab was cut from the bulk crystal, with 4 Al–O₃–Al layers, of which the lowest is held. Each outer Al was replaced by three H. Its back is bare and relaxed. Here its cell has 49 Al, 84 O, 21 H, P and 5 F in all, on 1.37 nm², which makes 0.73 of the added species per nm².", "definition": "A binding energy is the energy that takes one electron out of that atom's core shell, with the other electrons relaxed and the nuclei held, as in the main line of an X-ray photoelectron spectrum (XPS). It counts from the clean face's vacuum level, with the substrate's own lines held where they are on the clean face, as spectra are aligned in practice. A measured spectrum counts from the sample's Fermi level, and so lies several eV lower, so it's the distances between the lines here, the substrate's included, that compare with one. A shift is this line less the other, so that a positive one is a higher binding energy. Its initial-state part is the change in the depth of the shell's Kohn–Sham level without a hole, and its final-state part is the rest, which is negative where the hole is better screened. Satellites, multiplets and vibrations are left out.", "method": "Plane-wave PAW DFT in VASP 6.6.1, in r²SCAN, HSE06 and PBEsol, all on that one structure, with a cutoff of 450 eV, real-space projectors, Gaussian smearing of 0.05 eV, the Γ point, and the Coulomb kernel cut off across the vacuum. The PAW files are Al_GW, O, H, P_GW and F. Each energy is the difference of two self-consistent total energies, with and without the hole (ΔSCF). The hole is spherical and has no spin, and the rest of the core is frozen. The runs have no spin. The electron leaves the slab. Our own classical correction turns the thin slab, with a hole in every cell, into a thick solid with one hole. It treats the hole as a charge in a layered dielectric (after Komsa and Pasquarello, Phys. Rev. Lett. 110, 095505, 2013), whose permittivity is the slab's own answer to a field in r²SCAN. With a hole the bands' fillings are held, with few or no empty bands, so VASP's warnings of too few bands and of their order are expected. The energy is minimised until a step gains under 3 meV, or for at most 16 steps (twice, if those still gain over 30), in PBEsol from the ground state's orbitals, and then in each other functional from the last one's. That aims at the state which grows out of the ground state, though where the hole pulls an empty level down, electrons can drift into it. Charges are Bader's, from critic2, and count the hole's own. They're only a rough guide to a shift, since a hole makes its atom's basin swell, and the border between two atoms of one element moves easily. So a species' gain of Bader electrons overstates what the hole draws from the slab, most of all where its atom is bonded to the surface. A bond here is a distance within about 0.4 Å of the sum of two covalent radii.", "scale": "The calculation gives only differences, so each functional is made to match one measured line of each element, which no shift depends on: P 2p3/2 at 137.04 eV in PH3 gas (our estimate from the 136.87 eV of Perry et al., 1974, on a later calibration); F 1s at 694.31 eV in HF gas (as given by Beach, 1985); Al 2p3/2 at 72.7 eV from the Fermi level in aluminium (as given by Preobrajenski et al., 2021), with HSE06 made to match r²SCAN on AlCl3 gas instead; O 1s at 539.9 eV in H2O gas (as given by Ozaki et al., 2016). ", "known_errors": "Our lab check was on OH, water and small molecules on oxides, half of them on TiO₂. r²SCAN missed 14 measured shifts between two lines of one element in one sample by 0.30 eV on average, or 11% of their mean size (HSE06 by 0.31 eV and PBEsol by 0.29 eV), and by 1.1 at most, and had the right sign in 14 of the 14 of 0.2 eV or more. It missed 4 distances between lines of unlike elements by 0.34 eV on average, or 0.16% (HSE06 by 0.26 eV and PBEsol by 0.53 eV), and by 0.5 at most. That met our own marks. It had no case like this one, with such a species on this sort of substrate, so these values' errors may be larger. The scale of Al is set in a metallic crystal, and carries over to other materials less well. On such scales r²SCAN's binding energies of gases were off from measurements by -0.1 to +0.1 eV for Sn, -1.2 to -0.3 eV for Ti, -1.1 to -0.3 eV for Cr, +0.3 to +0.4 eV for Fe and +0.2 to +0.9 eV for Co (at most 0.3%), and no other element was tested. A distance between such a line and another element's has that error too, and shifts between like compounds should be surer. On the molecules by which we chose the PAW files, r²SCAN's shifts differed on average from those of all-electron PySCF, whose whole core relaxes, by 0.25 eV for P (7%; 6 molecules; 0.10 eV in the final-state part alone), 0.03 eV for F (3%; 8 molecules; 0.01 eV in the final-state part alone), 0.15 eV for Al (6%; 6 molecules; 0.09 eV in the final-state part alone) and 0.03 eV for O (2%; 8 molecules; 0.05 eV in the final-state part alone). In tests on a few insulators and semiconductors, a line moved by 0.03 eV on average and 0.16 at most with the holes twice as far apart, at the same coverage (21 holes, in PBEsol); by 0.03 eV on average and 0.10 at most with a thicker slab (9 holes, in PBEsol); by 0.01 eV on average and 0.08 at most with a finer k-mesh (15 holes, in PBEsol); by 0.03 eV on average and 0.13 at most with a cutoff of 600 eV and exact projectors (9 holes, in r²SCAN). Between our thin slabs of one compound, the distance of the substrate's own lines from each other varies by up to about 0.4 eV (0.7 in SrTiO₃). No shift of a surface species from a free molecule was checked against measurements, and such a one also has the error of the face's vacuum level. The lines are for this coverage, and include the field of the species in the other cells. In three PBEsol tests outside metals, a quarter of the coverage moved a line by 0.14 to 0.37 eV, or 14 to 27% of the species' change to the vacuum level. A line also depends on its structure: bonds 0.02 Å shorter moved one molecule's Hf 4f by 0.22 eV.", "substrate": {"about": "Its own lines are of a hole on one atom near the clean slab's middle, which is only 4 Å under its outermost atoms, moved by their initial-state shifts to the mean of that element's atoms there.", "binding_energy_eV": {"Al 2p3/2": {"r²SCAN": 77.52, "HSE06": 77.42, "PBEsol": 77.28}, "O 1s": {"r²SCAN": 534.24, "HSE06": 534.16, "PBEsol": 534.34}}, "standard_deviation_of_those_atoms'_levels_in_r²SCAN_eV": {"Al": 0.13, "O": 0.04}, "electronic_permittivity_in_the_slab's_middle_in_r²SCAN": 3.2, "change_of_the_vacuum_level_from_the_clean_face's_in_r²SCAN_eV": 0.85}, "lines": [{"line": "P 2p3/2", "atom": "P1", "which_is": "P in F4P, bonded to 4 F, and to O of the surface", "atoms_like_it_with_itself": 1, "bond_lengths_ang": {"F": [1.55, 1.55, 1.59, 1.64], "surface O": [1.54]}, "height_over_the_clean_face's_outermost_heavy_atom_ang": 3.1, "binding_energy_eV": {"r²SCAN": 141.28, "HSE06": 141.44, "PBEsol": 140.8}, "shifts": [{"from": "free PF5's P bonded to 5 F", "eV": {"r²SCAN": -3.22, "HSE06": -3.24, "PBEsol": -3.21}, "initial-state_part_in_r²SCAN_eV": -2.06, "final-state_part_in_r²SCAN_eV": -1.16}], "in_r²SCAN": {"bader_charge_without_and_with_the_hole_e": [3.86, 3.7], "species'_gain_of_bader_electrons_with_the_hole": 0.38, "correction_for_the_hole's_images_already_included_eV": 2.65}}, {"line": "F 1s", "atom": "F2", "which_is": "F, bonded to 2 Al of the surface", "atoms_like_it_with_itself": 1, "bond_lengths_ang": {"surface Al": [1.79, 1.91]}, "height_over_the_clean_face's_outermost_heavy_atom_ang": -0.1, "binding_energy_eV": {"r²SCAN": 689.5, "HSE06": 689.33, "PBEsol": 689.43}, "shifts": [{"from": "free PF5's F bonded to P (the mean of 5 such atoms, at 694.83 eV in r²SCAN, which lie from 694.15 to 695.28)", "eV": {"r²SCAN": -5.33, "HSE06": -5.49, "PBEsol": -5.32}, "initial-state_part_in_r²SCAN_eV": -3.56, "final-state_part_in_r²SCAN_eV": -1.77}], "in_r²SCAN": {"bader_charge_without_and_with_the_hole_e": [-0.89, -0.07], "species'_gain_of_bader_electrons_with_the_hole": 0.15, "correction_for_the_hole's_images_already_included_eV": 2.19}}, {"line": "F 1s", "atom": "F3", "which_is": "F in F4P, bonded to P", "atoms_like_it_with_itself": 2, "bond_lengths_ang": {"P": [1.59]}, "height_over_the_clean_face's_outermost_heavy_atom_ang": 3.8, "binding_energy_eV": {"r²SCAN": 691.5, "HSE06": 691.47, "PBEsol": 691.44}, "shifts": [{"from": "free PF5's F bonded to P (the mean of 5 such atoms, at 694.83 eV in r²SCAN, which lie from 694.15 to 695.28)", "eV": {"r²SCAN": -3.33, "HSE06": -3.34, "PBEsol": -3.31}, "initial-state_part_in_r²SCAN_eV": -2.4, "final-state_part_in_r²SCAN_eV": -0.93}], "in_r²SCAN": {"bader_charge_without_and_with_the_hole_e": [-0.8, 0.01], "species'_gain_of_bader_electrons_with_the_hole": 0.12, "range_of_the_like_atoms'_initial-state_shifts_from_this_one_eV": [0.0, 0.15], "correction_for_the_hole's_images_already_included_eV": 2.71}}, {"line": "F 1s", "atom": "F4", "which_is": "F in F4P, bonded to P", "atoms_like_it_with_itself": 2, "bond_lengths_ang": {"P": [1.55]}, "height_over_the_clean_face's_outermost_heavy_atom_ang": 4.5, "binding_energy_eV": {"r²SCAN": 692.69, "HSE06": 692.67, "PBEsol": 692.57}, "shifts": [{"from": "free PF5's F bonded to P (the mean of 5 such atoms, at 694.83 eV in r²SCAN, which lie from 694.15 to 695.28)", "eV": {"r²SCAN": -2.14, "HSE06": -2.15, "PBEsol": -2.18}, "initial-state_part_in_r²SCAN_eV": -1.25, "final-state_part_in_r²SCAN_eV": -0.89}], "in_r²SCAN": {"bader_charge_without_and_with_the_hole_e": [-0.79, 0.01], "species'_gain_of_bader_electrons_with_the_hole": 0.14, "correction_for_the_hole's_images_already_included_eV": 2.78}}, {"line": "Al 2p3/2", "atom": "Al5", "which_is": "surface Al bonded to 5 O, and to F of the species", "atoms_like_it_with_itself": 1, "bond_lengths_ang": {"O": [1.8, 1.81, 1.91, 1.92, 1.94], "species F": [1.79]}, "height_over_the_clean_face's_outermost_heavy_atom_ang": -0.9, "binding_energy_eV": {"r²SCAN": 77.67, "HSE06": 77.57, "PBEsol": 77.42}, "shifts": [{"from": "the substrate's own line", "eV": {"r²SCAN": 0.15, "HSE06": 0.15, "PBEsol": 0.14}, "initial-state_part_in_r²SCAN_eV": -0.11, "final-state_part_in_r²SCAN_eV": 0.26}], "in_r²SCAN": {"bader_charge_without_and_with_the_hole_e": [2.51, 3.02], "correction_for_the_hole's_images_already_included_eV": 2.12}}, {"line": "Al 2p3/2", "atom": "Al6", "which_is": "surface Al bonded to 5 O, and to F of the species", "atoms_like_it_with_itself": 1, "bond_lengths_ang": {"O": [1.86, 1.87, 1.87, 1.89, 1.97], "species F": [1.91]}, "height_over_the_clean_face's_outermost_heavy_atom_ang": -1.3, "binding_energy_eV": {"r²SCAN": 78.05, "HSE06": 77.96, "PBEsol": 77.79}, "shifts": [{"from": "the substrate's own line", "eV": {"r²SCAN": 0.53, "HSE06": 0.54, "PBEsol": 0.51}, "initial-state_part_in_r²SCAN_eV": 0.31, "final-state_part_in_r²SCAN_eV": 0.22}], "in_r²SCAN": {"bader_charge_without_and_with_the_hole_e": [2.52, 3.0], "correction_for_the_hole's_images_already_included_eV": 2.11}}, {"line": "O 1s", "atom": "O7", "which_is": "surface O bonded to H, and to P of the species", "atoms_like_it_with_itself": 1, "bond_lengths_ang": {"H": [1.03], "species P": [1.54]}, "hydrogen_bonds": ["donated to O, 1.54 Å from the H"], "height_over_the_clean_face's_outermost_heavy_atom_ang": 2.2, "binding_energy_eV": {"r²SCAN": 537.82, "HSE06": 537.82, "PBEsol": 537.76}, "shifts": [{"from": "the substrate's own line", "eV": {"r²SCAN": 3.58, "HSE06": 3.67, "PBEsol": 3.42}, "initial-state_part_in_r²SCAN_eV": 2.45, "final-state_part_in_r²SCAN_eV": 1.13}], "in_r²SCAN": {"bader_charge_without_and_with_the_hole_e": [-1.44, -0.84], "correction_for_the_hole's_images_already_included_eV": 2.54}}], "agreement_of_the_functionals": {"shifts_whose_sign_they_agree_on": 7, "shifts_whose_sign_they_disagree_on": 0, "their_mean_span": "0.08 eV, or 3% of the shifts' mean size"}, "clean_face's_top_atoms'_binding_energies_in_r²SCAN_eV": ["O bonded to H and 2 Al, 0.0 Å deep: 535.89", "Al bonded to 6 O, 0.9 Å deep: 77.47", "Al bonded to 6 O, 1.2 Å deep: 77.80", "O bonded to 4 Al, 2.2 Å deep: 534.48"], "structure": {"about": "In Å, with z along the outward normal. The atoms with lines are numbered, and the rest of the species and the slab's nearest atoms follow.", "cell_ang": [[12.576, 0.0, 0.0], [-6.288, 10.891, 0.0], [0.0, 0.0, 22.0]], "atoms": ["P1 0.00 0.00 0.00", "F2 -0.46 0.37 -3.22", "F3 0.84 1.21 0.62", "F4 -0.17 -0.60 1.42", "Al5 0.64 1.51 -4.05", "Al6 -0.26 -1.11 -4.41", "O7 1.18 -0.41 -0.90", "F -1.11 1.00 -0.43", "F -0.96 -1.21 -0.56", "H 1.01 -1.02 -1.72", "O 2.17 1.03 -3.22", "O 0.21 3.00 -3.13", "H -1.29 -1.69 -2.29", "O 0.16 -2.70 -5.28", "O 0.92 0.05 -5.30", "O -1.83 -0.64 -5.30", "O -1.40 -2.00 -3.19", "O -0.74 1.97 -5.30", "O 1.76 2.45 -5.29", "O 1.17 -1.59 -3.14", "H -2.66 0.59 -3.10", "H 2.29 1.10 -2.27", "H 0.98 3.60 -3.07", "H 1.95 -1.01 -3.26", "Al 0.65 1.50 -6.61", "Al -1.14 3.56 -4.37", "H -2.13 2.77 -2.28", "Al 1.53 -3.17 -4.04", "Al 3.35 2.01 -4.36", "Al -2.96 -1.59 -4.03", "O -2.31 2.56 -3.19", "O -3.37 -0.07 -3.14", "O -2.66 -3.05 -5.29"]}, "run_times": ["the ground state of a slab in VASP, in PBEsol and then r²SCAN and then HSE06, with its answer to a field (160 atoms): 2,298 s on 16 vCPUs (AMD EPYC).", "a core hole of a slab in VASP, in PBEsol and then r²SCAN and then HSE06, 7 runs (160 atoms): 1,044 to 1,320 s each on 16 vCPUs (AMD EPYC, Intel Xeon)."]}